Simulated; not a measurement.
{"formula": "BeV2O6", "space_group": "C2/c", "property": "effective masses", "method": {"name": "r²SCAN without spin–orbit coupling or phonons, as the bare bands' conductivity masses, averaged over each edge's carriers at 300 K", "program": "The DFT code and BoltzTraP2 26.3.1", "known_error": "We have no test on bands as narrow as its holes', whose masses depend strongly on the functional, and whose real carriers often hop as small polarons, while in our tests the electrons' masses of 12 semiconductors were 8% off HSE06's."}, "notes": ["A carrier's mass is the harmonic mean over directions.", "The distance to the next band is the least at one k-point, among the states within 0.1 eV of the edge.", "Coordinates of k are in the reciprocal axes of the conventional cell.", "The remaining notes are on the crystal's structure and ground state.", "In our tests on thirteen oxides of pentavalent V, the gap in r²SCAN was from 13% narrower than the measured one to 30% wider, and more often wider."], "structure": {"cell": {"a": 10.426, "b": 11.14, "c": 5.434, "beta": 120.9}, "sites": [["Be", "4e", 0, 0.2312, 0.25], ["V", "8f", 0.2376, 0.4142, 0.7234], ["O", "8f", 0.096, 0.1451, 0.1639], ["O", "8f", 0.1075, 0.3162, 0.5202], ["O", "8f", 0.2168, 0.4575, 1.0164]], "relaxed_in": "r²SCAN", "starting_structure": "a calculated one from the Alexandria database"}, "values": {"electron_mass_mₑ": 2.9, "electron_masses_by_direction_mₑ": {"along c": 1.3, "along b": 4.4, "normal to the bc plane": 27}, "electron_density_of_states_mass_mₑ": 4.5, "effective_density_of_conduction_states_at_300_K_per_cm3": 2.4e+20, "conduction_bottom_at": "zone-boundary point k = (0, 1, 0)", "distance_to_the_next_conduction_band_eV": 0.0, "hole_mass_mₑ": 5.1, "hole_masses_by_direction_mₑ": {"along b": 3.1, "at 24° from [101]": 4.8, "at 15° from [10−1]": 18}, "hole_density_of_states_mass_mₑ": 7.8, "effective_density_of_valence_states_at_300_K_per_cm3": 5.5e+20, "valence_top_at": "zone-boundary point k = (0, 1, 0)", "distance_to_the_next_valence_band_eV": 0.0}, "ground_state": {"method": "r²SCAN", "program": "dft", "energy_above_hull_meV_per_atom": 6, "magnetic_order": "none"}, "run_times": {"this_property": ["r²SCAN single point with band energies, 5 runs (18 atoms, 45 k-points): from 7 s (bands at 72 k-points) to 13 s (bands at 320 k-points) on 16 vCPUs (AMD EPYC), summing to 53 s.", "r²SCAN single point with band energies (18 atoms, 45 k-points, bands at 1 k-point): 11 s on 4 vCPUs (Intel Xeon).", "BoltzTraP2, band interpolation and Boltzmann transport (18 atoms, 7 bands, 578 irreducible k-points): 6 s on 4 vCPUs (AMD EPYC).", "Together these used 15 vCPU-minutes."]}}